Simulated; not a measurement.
{"formula": "Ag2Zn5Ga", "space_group": "I4mm", "property": "plasma frequency and Fermi velocity", "method": {"name": "r²SCAN", "program": "The DFT code and BoltzTraP2 26.3.1", "known_error": "In our tests on 28 metals, its plasma frequencies missed the measured ones by 13% in the median and were mostly too high, most of all in the magnets Fe and FeSn, at 1.7 and 2.6 times the measured."}, "notes": ["BoltzTraP2 interpolated the bands from 405 irreducible k-points. The sums over the Fermi surface are at 300 K, without spin–orbit coupling. The plasma frequency is Drude's, unscreened. All electrons are taken to have one mean free path λ, which isn't calculated. Correlations that make electrons heavier are left out."], "structure": {"cell": {"a": 6.176, "c": 6.418}, "sites": [["Ag", "4b", 0, 0.5, 0], ["Zn", "2a", 0, 0, 0.0473], ["Zn", "8c", 0.2197, 0.2197, 0.7507], ["Ga", "2a", 0, 0, 0.451]], "relaxed_in": "r²SCAN", "starting_structure": "a calculated one from the Alexandria database"}, "values": {"plasma_frequency_eV": 7.39, "rms_fermi_velocity_1e5_m_per_s": 12.2, "resistivity_times_mean_free_path_1e-16_ohm_m2": 11.8, "lowest_plasma_frequency_eV": 6.13, "highest_plasma_frequency_eV": 7.94, "resistivity_times_mean_free_path_along_best_axis_1e-16_ohm_m2": 10.3, "resistivity_times_mean_free_path_along_worst_axis_1e-16_ohm_m2": 16.6}, "ground_state": {"method": "r²SCAN", "program": "dft", "energy_above_hull_meV_per_atom": 86, "magnetic_order": "none"}, "notes_on_the_results": {"notes": ["The plasma frequency is 7.94 eV in the ab plane and 6.13 along c, with a root mean square of 7.39. On their own k-mesh, these sums have 0.21 states per eV and atom at the Fermi level.", "The resistivity times λ is 10.3 × 10⁻¹⁶ Ω m² in the ab plane and 16.6 along c, with a harmonic mean of 11.8."]}, "run_times": {"this_property": ["r²SCAN single point with band energies, 2 runs (8 atoms, 384 k-points): 24 s (bands at 66 k-points) and 40 s (bands at 163 k-points) on 4 vCPUs (Intel Xeon).", "r²SCAN single point with band energies, 3 runs (8 atoms, 384 k-points): from 23 s (bands at 405 k-points) to 25 s (bands at 320 k-points) on 16 vCPUs (Intel Xeon), summing to 72 s.", "BoltzTraP2, band interpolation and Boltzmann transport, 3 runs (8 atoms, 8 bands): from 12 s (405 irreducible k-points) to 15 s (163 irreducible k-points) on 4 vCPUs (Intel Xeon), summing to 41 s.", "Together these used 26 vCPU-minutes."]}}